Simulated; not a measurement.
{"formula": "Sr8Ir2In", "space_group": "C2/m", "property": "electric field gradients and quadrupole couplings", "method": {"name": "r²SCAN", "program": "dft", "known_error": "These runs use the DFT code's usual PAW data, as the ground state did."}, "notes": ["The gradients are for atoms at rest. Vzz is the tensor's principal value of largest size. A coupling is the size of eQVzz/h, for the isotope's tabulated quadrupole moment Q (Stone, IAEA, INDC(NDS)-0833, 2021). A site's number counts its element's sites in the structure's order.", "Spin–orbit coupling is left out, which can move the gradients at and beside Ir and In. In our tests it moved some heavy elements' by next to nothing, and Bi's in Bi₂Se₃ by over half.", "The gradients are those of the magnetic state, whose order, uneven filling of the orbitals or slight distortion can give a site a gradient or an asymmetry that the structure's symmetry forbids. Where it makes a site's atoms differ, the largest is given. An NQR line leaves out the hyperfine field of that order, which would split it."], "caution": "Some of these results are doubtful; see the notes after them.", "values": {"sites": {"Sr1": {"Vzz_1e21_V_per_m2": -5.63, "asymmetry": 0.79, "isotope": "87Sr", "quadrupole_coupling_size_MHz": 41.5, "highest_NQR_line_MHz": 6.56}, "Sr2": {"Vzz_1e21_V_per_m2": 6.42, "asymmetry": 0.1, "isotope": "87Sr", "quadrupole_coupling_size_MHz": 47.3, "highest_NQR_line_MHz": 7.88}, "Sr3": {"Vzz_1e21_V_per_m2": 3.55, "asymmetry": 0.61, "isotope": "87Sr", "quadrupole_coupling_size_MHz": 26.2, "highest_NQR_line_MHz": 4.23}, "Ir": {"Vzz_1e21_V_per_m2": 4.06, "asymmetry": 0.7, "Vzz_axis": "along b", "isotope": "191Ir", "quadrupole_coupling_size_MHz": 80.2, "highest_NQR_line_MHz": 43.2}, "In": {"Vzz_1e21_V_per_m2": -4.0, "asymmetry": 0.08, "isotope": "115In", "quadrupole_coupling_size_MHz": 74.7, "highest_NQR_line_MHz": 12.4}}}, "structure": {"cell": {"a": 9.65, "b": 14.065, "c": 6.038, "beta": 102.47}, "sites": [["Sr", "4g", 0, 0.2483, 0], ["Sr", "4i", 0.3818, 0, 0.2148], ["Sr", "8j", 0.1925, 0.1366, 0.5792], ["Ir", "4h", 0, 0.3152, 0.5], ["In", "2a", 0, 0, 0]], "relaxed_in": "r²SCAN", "starting_structure": "a calculated one from the Alexandria database"}, "ground_state": {"method": "r²SCAN", "program": "dft", "energy_above_hull_meV_per_atom": 84, "magnetic_order": "ferromagnetic", "kind_of_order_is_decided_in_this_method": false}, "notes_on_the_results": {"notes": ["By Löwdin's projections in the DFT code, Ir's d orbitals hold 8.34 electrons, and dxy + dx²−y² − (dxz + dyz)/2 − dz² is −0.01, with z along the axis of Vzz. These counts move charge from anions to cations, so they compare only between sites with like neighbours, and to about 0.03 electron. A positive imbalance makes Vzz more positive, but uneven p orbitals, which aren't counted, often outweigh it.", "The gradient at Ir is less sure than the known error says.", "At Sr1, Sr2, Sr3 and In, a coarser mesh of k-points may change the gradient by up to a quarter, or by 0.04 × 10²¹ V/m² where it is small.", "The remaining notes are on the crystal's structure and ground state.", "The magnetic order is undecided, since no order with opposed spins was tried. DFT often gives a metal weak moments that the real one lacks, so this one's may not be real."]}, "run_times": {"this_property": ["r²SCAN single point with electric field gradients (11 atoms, 540 k-points, spin-polarised): 3.1 min on 16 vCPUs (Intel Xeon).", "r²SCAN single point with electric field gradients on a coarser k-mesh as a check (11 atoms, 240 k-points, spin-polarised): 81 s on 16 vCPUs (Intel Xeon).", "r²SCAN single point (11 atoms, 240 k-points, spin-polarised): 1.8 min on 16 vCPUs (AMD EPYC).", "Together these used 1.7 vCPU-hours."]}}